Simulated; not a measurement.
{"formula": "Rb2MnSeS2", "space_group": "C2/m", "property": "altermagnetism and spin splitting", "method": {"name": "r²SCAN+rVV10", "program": "dft", "known_error": "Its classing of a given order agreed with a second analysis for all 137 antiferromagnets in our tests, so it is as sure as the calculated order and structure."}, "notes": ["The remaining notes are on the crystal's structure and ground state.", "Without a U, the gap in r²SCAN+rVV10 of a compound with moments on an open d shell can be several times too narrow.", "r²SCAN+rVV10 can choose the wrong magnetic order, or give one to a crystal that really has none."], "structure": {"cell": {"a": 12.809, "b": 6.846, "c": 9.405, "beta": 119.84}, "sites": [["Rb", "4i", 0.0816, 0, 0.3612], ["Rb", "4i", 0.299, 0, 0.1685], ["Mn", "4i", 0.3922, 0, 0.8336], ["Se", "4i", 0.388, 0, 0.5896], ["S", "4g", 0, 0.2613, 0], ["S", "4i", 0.2065, 0, 0.7643]], "relaxed_in": "r²SCAN+rVV10", "starting_structure": "a calculated one from the Open Quantum Materials Database"}, "values": {"is_altermagnet": false, "largest_spin_moment_within_a_sphere_μB": 2.59}, "ground_state": {"method": "r²SCAN+rVV10", "program": "dft", "energy_above_hull_meV_per_atom": 98, "magnetic_order": "antiferromagnetic"}, "notes_on_the_results": {"notes": ["In the calculated order, spins are opposed in all of the Mn–Mn pairs at 2.97 Å. The real crystal's pattern can be another.", "It isn't an altermagnet, since a translation takes one spin's atoms to the other's, which makes the two spins' bands the same at every k-point. None of the orders that were searched is one."]}}